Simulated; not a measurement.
{"formula": "YSc3O6", "space_group": "P2_1/m", "property": "Bader charges", "method": {"name": "r²SCAN, with Bader's analysis of the density", "program": "our DFT code", "known_error": "In our tests on over 100 crystals, our DFT code's and VASP's mean charges of an element differed by 0.01 e in the median, and by about 0.3 e at most, in perchlorates, where our DFT code's match a calculation with all the electrons."}, "notes": ["Sites are numbered by element in the order of the structure's list, and are given only where an element's atoms differ by 0.05 e or more.", "A Bader charge is not an oxidation state: in a salt it's usually smaller, and in an alloy it also counts how the atoms share the space.", "Our own script averages the atoms' charges, and gives any maximum of the density on a bond between two like atoms of a non-metal or metalloid to those atoms.", "The remaining notes are on the crystal's structure and ground state.", "The gap in r²SCAN is typically 20 to 30% too narrow, by our tests."], "values": {"mean_charges_e": {"Y": 2.19, "Sc": 2.08, "O": -1.41}, "charges_of_unlike_sites_e": {"O1": -1.44, "O2": -1.41, "O3": -1.36, "O4": -1.42, "O5": -1.38, "O6": -1.43}, "mean_basin_volumes_Å3": {"Y": 11.8, "Sc": 8.4, "O": 13.0}}, "structure": {"cell": {"a": 8.65, "b": 3.183, "c": 8.791, "beta": 108.04}, "sites": [["Y", "2e", 0.0567, 0.25, 0.1948], ["Sc", "2e", 0.1676, 0.25, 0.5907], ["Sc", "2e", 0.4519, 0.25, 0.3308], ["Sc", "2e", 0.677, 0.25, 0.0091], ["O", "2e", 0.1179, 0.25, 0.9559], ["O", "2e", 0.3975, 0.25, 0.5584], ["O", "2e", 0.465, 0.25, 0.102], ["O", "2e", 0.7219, 0.25, 0.7703], ["O", "2e", 0.7949, 0.25, 0.2573], ["O", "2e", 0.9243, 0.25, 0.5924]], "relaxed_in": "r²SCAN", "starting_structure": "a calculated one from the Alexandria database"}, "ground_state": {"method": "r²SCAN", "program": "our DFT code", "energy_above_hull_meV_per_atom": 42, "magnetic_order": "none"}, "run_times": {"this_property": ["Our DFT code, r²SCAN single point with Bader charges (20 atoms, 180 k-points): 11 s on 16 vCPUs (AMD EPYC)."]}}